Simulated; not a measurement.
{"material": "amorphous Si₅₂Al₂₄B₂₄ oxide", "family": "silicate glasses and oxynitrides", "design": {"base": "Si", "second": "Al", "second_percent": 24, "third": "B", "third_percent": 24, "fourth": null, "fourth_percent": 0, "nitrogen": 0}, "nominal_atomic_percent": {"Al": 8.7, "B": 8.7, "O": 63.77, "Si": 18.84}, "method": "One cell of this glass, which learned potentials quenched from the melt and DFT then relaxed. One cell's values scatter about the glass's. Springs kept the hot anions from pairing. So fast a quench leaves more disorder than a real glass has, and the composition may really crystallise or unmix. VASP then calculated the cells in r²SCAN+rVV10 at one k-point, without spin. A cell counts as relaxed if no force is over 0.15 eV/Å. A learned potential proposes how the ions follow a strain or a field, and directions in which it slides are pinned. That can leave one cell's modulus a fifth too high. The moduli are Voigt's averages, an upper bound. Neighbours are counted within 1.32 times the cation's usual distance to its three nearest anions, and their means are over the cations. The mean bond length averages each kind of bond's median. The formation energy is from the elements' crystals and molecules, whose runs had their own cutoff and k-meshes, with no correction. The electrons' responses are plain r²SCAN's. The spectrum is of independent electrons on a finer mesh, with the empty bands raised by HSE06's shift. Tauc's line is fitted where α is 30,000 to 200,000 per cm, and no gap is given where it ends well below the cells' lowest transitions. The index is at 633 nm, from ε∞ in a finite field, with that spectrum's dispersion.", "check_against_measurements": {"summary": "Against measurements on dense films and bulk glasses of oxides and oxynitrides, this method's mean error, and its root-mean-square error in a change, were: density 1% low and 5% (45 cases); Young's modulus 18% low and 21% (29 cases); index 1% high and 3% (34 cases); dielectric constant κ 3% low and 37% (76 cases); Tauc gap 13% low and 23% (31 cases, and 1 with no value). Over amorphous materials of all sorts, they were 1% high and 2% for 50 bond lengths, and 1% high and 13% for 53 coordination numbers. No formation energy or thermal conductivity was compared.", "properties": {"density": {"bar": "met", "least_change_taken_as_resolved": "12%"}, "Young's modulus": {"bar": "missed, with an error in a change of 21% (23% among films), against a bar of 11% and 64% for predicting no change", "least_change_taken_as_resolved": "26%"}, "refractive index": {"bar": "missed, with an error in a change of 4.1% among films, against a bar of 3.5% and 19% for predicting no change", "least_change_taken_as_resolved": "7%"}, "dielectric constant κ": {"bar": "missed, with an error in a change of 37% (45% among films), against a bar of 15% and 90% for predicting no change", "least_change_taken_as_resolved": "45%"}, "Tauc gap": {"bar": "missed, with an error in a change of 23%, against a bar of 9% and 39% for predicting no change", "least_change_taken_as_resolved": "26%"}, "mean bond length": {"bar": "missed, with an error in a change of 2.7% among films, against a bar of 2% and 22% for predicting no change", "least_change_taken_as_resolved": "4%"}, "mean coordination number": {"bar": "missed, with an error in a change of 13% (15% among films), against a bar of 10% and 69% for predicting no change", "least_change_taken_as_resolved": "17%"}}}, "atoms_in_the_cell": {"Al": 9, "B": 9, "O": 65, "Si": 19}, "density_g_per_cm3": 2.228, "youngs_modulus_gpa": 51.352, "mean_coordination": 3.784, "mean_bond_length_angstrom": 1.599, "formation_energy_ev_per_atom": -2.909, "static_dielectric_constant": 4.138, "refractive_index": 1.486, "tauc_gap_ev": 7.024, "bulk_modulus_gpa": 27.178, "shear_modulus_gpa": 21.666, "electronic_dielectric_constant": 2.185, "hse06_gap_between_levels_at_gamma_ev": 6.148, "failures": [], "structure_from_the_learned_potential": {"cubic_cell_side_angstrom": 11.285, "positions_angstrom": {"Al": [[6.388, 4.303, 10.474], [7.263, 6.529, 6.305], [9.435, 8.654, 5.486], [7.13, 4.27, 7.645], [4.198, 7.36, 1.952], [5.64, 1.424, 3.435], [1.907, 9.574, 2.034], [3.099, 5.55, 6.296], [4.548, 2.485, 0.614]], "B": [[7.955, 6.907, 10.52], [10.002, 11.061, 9.388], [4.379, 5.362, 11.245], [1.847, 2.02, 0.214], [11.256, 5.124, 1.464], [3.098, 1.367, 6.904], [3.034, 1.024, 2.406], [0.446, 3.936, 10.651], [4.437, 9.462, 0.367]], "O": [[1.703, 8.483, 3.328], [0.958, 3.445, 4.776], [4.748, 5.388, 9.895], [10.907, 0.742, 1.782], [7.266, 0.43, 10.994], [8.765, 11.24, 8.821], [3.922, 1.486, 3.264], [3.31, 9.045, 5.359], [10.744, 6.27, 1.991], [10.916, 3.251, 7.015], [0.316, 4.048, 2.254], [6.044, 2.666, 4.558], [1.604, 3.275, 11.063], [0.062, 5.023, 0.099], [7.869, 7.919, 0.176], [5.879, 1.781, 1.57], [2.343, 11.206, 2.401], [10.124, 11.17, 10.741], [8.765, 7.155, 9.45], [4.971, 4.207, 0.491], [4.567, 1.968, 10.259], [6.475, 11.242, 3.659], [10.118, 2.394, 3.671], [3.429, 0.153, 6.405], [6.48, 6.042, 7.883], [6.378, 1.066, 8.514], [6.056, 5.013, 3.444], [1.739, 9.605, 7.437], [3.538, 8.933, 1.293], [8.658, 3.858, 8.242], [8.804, 7.344, 6.806], [11.077, 10.79, 8.612], [7.087, 4.682, 5.92], [4.026, 2.079, 7.659], [5.756, 9.423, 0.712], [2.012, 4.433, 7.031], [3.776, 6.295, 0.657], [11.011, 3.54, 9.581], [1.234, 0.911, 11.1], [4.332, 9.52, 7.771], [6.731, 7.137, 4.811], [2.935, 1.945, 1.182], [3.917, 7.18, 3.588], [9.153, 11.238, 3.578], [3.878, 6.47, 7.582], [7.999, 9.513, 5.076], [10.898, 8.206, 8.314], [4.09, 9.9, 10.416], [2.138, 6.661, 5.364], [1.861, 1.847, 6.651], [10.031, 7.642, 4.236], [8.287, 6.294, 2.806], [4.454, 4.657, 5.566], [10.119, 4.99, 4.199], [7.795, 9.345, 2.415], [0.688, 9.764, 0.823], [5.981, 3.559, 8.751], [6.539, 9.922, 9.226], [5.272, 7.786, 9.473], [6.064, 7.341, 2.119], [10.647, 9.635, 6.194], [7.267, 5.763, 10.651], [10.489, 5.666, 8.069], [8.464, 1.697, 1.773], [7.347, 3.027, 11.078]], "Si": [[7.797, 10.354, 3.743], [6.972, 8.553, 1.325], [9.765, 7.088, 8.204], [10.251, 4.07, 8.232], [3.151, 9.877, 6.709], [2.688, 7.833, 4.435], [0.104, 11.201, 0.472], [5.164, 2.094, 8.781], [7.272, 0.053, 9.412], [5.039, 9.356, 9.176], [11.031, 3.72, 3.764], [5.019, 6.449, 8.636], [9.835, 6.36, 3.348], [0.134, 9.58, 7.579], [7.316, 1.719, 0.681], [9.678, 1.184, 2.714], [1.14, 3.28, 6.394], [6.794, 6.439, 3.372], [5.792, 4.205, 4.851]]}}, "structure_relaxed_by_dft": {"cubic_cell_side_angstrom": 11.256, "positions_angstrom": {"Al": [[6.361, 4.3, 10.45], [7.245, 6.528, 6.282], [9.411, 8.638, 5.482], [7.111, 4.258, 7.621], [4.183, 7.338, 1.947], [5.605, 1.412, 3.438], [1.917, 9.532, 2.015], [3.09, 5.531, 6.288], [4.531, 2.478, 0.628]], "B": [[7.94, 6.896, 10.494], [9.98, 11.041, 9.366], [4.346, 5.349, 11.215], [1.84, 2.019, 0.212], [11.238, 5.125, 1.44], [3.088, 1.359, 6.87], [3.009, 1.022, 2.41], [0.465, 3.934, 10.603], [4.443, 9.459, 0.371]], "O": [[1.711, 8.439, 3.31], [0.989, 3.458, 4.746], [4.73, 5.366, 9.864], [10.86, 0.68, 1.82], [7.245, 0.425, 10.97], [8.749, 11.236, 8.789], [3.888, 1.5, 3.273], [3.327, 8.997, 5.339], [10.734, 6.274, 1.978], [10.883, 3.243, 6.967], [0.315, 4.04, 2.228], [6.033, 2.649, 4.554], [1.627, 3.274, 11.01], [0.074, 5.024, 0.076], [7.869, 7.912, 0.18], [5.857, 1.76, 1.581], [2.329, 11.166, 2.398], [10.084, 11.121, 10.725], [8.743, 7.137, 9.414], [4.94, 4.194, 0.493], [4.542, 1.964, 10.242], [6.395, 11.179, 3.682], [10.107, 2.392, 3.671], [3.434, 0.151, 6.359], [6.461, 6.031, 7.858], [6.345, 1.056, 8.496], [6.039, 4.989, 3.417], [1.752, 9.587, 7.402], [3.544, 8.92, 1.294], [8.637, 3.853, 8.218], [8.793, 7.322, 6.781], [11.064, 10.772, 8.597], [7.067, 4.68, 5.898], [4.006, 2.071, 7.634], [5.76, 9.422, 0.716], [2.015, 4.407, 7.029], [3.751, 6.29, 0.648], [10.999, 3.522, 9.537], [1.195, 0.921, 11.091], [4.342, 9.501, 7.746], [6.706, 7.12, 4.784], [2.918, 1.932, 1.18], [3.922, 7.13, 3.585], [9.069, 11.243, 3.632], [3.861, 6.467, 7.558], [7.956, 9.48, 5.11], [10.883, 8.193, 8.289], [4.093, 9.9, 10.39], [2.116, 6.628, 5.351], [1.845, 1.824, 6.617], [9.997, 7.647, 4.213], [8.27, 6.273, 2.785], [4.44, 4.649, 5.548], [10.107, 4.992, 4.183], [7.772, 9.318, 2.445], [0.697, 9.713, 0.807], [5.961, 3.548, 8.723], [6.547, 9.878, 9.203], [5.247, 7.764, 9.469], [6.047, 7.319, 2.096], [10.623, 9.624, 6.179], [7.241, 5.756, 10.625], [10.482, 5.652, 8.04], [8.448, 1.696, 1.773], [7.31, 3.022, 11.057]], "Si": [[7.737, 10.32, 3.776], [6.967, 8.541, 1.327], [9.752, 7.072, 8.179], [10.234, 4.056, 8.197], [3.167, 9.849, 6.676], [2.69, 7.79, 4.422], [0.091, 11.15, 0.488], [5.136, 2.09, 8.762], [7.257, 0.052, 9.387], [5.037, 9.334, 9.156], [11.018, 3.72, 3.745], [5.0, 6.435, 8.616], [9.818, 6.359, 3.328], [0.15, 9.569, 7.559], [7.294, 1.714, 0.688], [9.641, 1.175, 2.736], [1.143, 3.266, 6.364], [6.774, 6.417, 3.345], [5.778, 4.192, 4.833]]}}, "run_times": ["melt and quench on the learned potential PET-MAD-S 1.6 (with VASP's single points, to correct its pressure), 6 runs (97 to 102 atoms): 5,698 to 8,266 s each on 4 vCPUs (AMD EPYC).", "r²SCAN+rVV10 relaxation in VASP, 6 runs (97 to 102 atoms): 271 to 1,022 s each on 16 vCPUs (AMD EPYC, Intel Xeon).", "r²SCAN response to a field in VASP, 4 runs (97 to 102 atoms): 1,502 to 1,947 s each on 16 vCPUs (AMD EPYC).", "r²SCAN response to a field in VASP (again, by damped steps, as the Born charges had missed their sum rule), 2 runs (102 atoms): 1,101 to 1,781 s each on 16 vCPUs (AMD EPYC, Intel Xeon).", "r²SCAN+rVV10 force constants in VASP, 4 runs (97 to 102 atoms): 395 to 648 s each on 16 vCPUs (AMD EPYC, Intel Xeon).", "r²SCAN+rVV10 elastic constants in VASP, 6 runs (97 to 102 atoms): 654 to 1,564 s each on 16 vCPUs (AMD EPYC, Intel Xeon).", "HSE06 levels in VASP, 4 runs (97 to 102 atoms): 77 to 169 s each on 16 vCPUs (AMD EPYC, Intel Xeon).", "r²SCAN optical spectrum in VASP, 4 runs (97 to 102 atoms): 360 to 585 s each on 16 vCPUs (AMD EPYC, Intel Xeon)."]}